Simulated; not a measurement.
{"formula": "MgRuO4", "space_group": "Pnc2", "property": "Mössbauer parameters", "of": {"nucleus": "99Ru"}, "method": {"name": "r²SCAN", "program": "dft", "known_error": "In our tests its isomer shifts missed 11 measured ones by 0.06 mm/s on average, of a range of 1.9."}, "notes": ["The parameters are for atoms at rest. Velocities are for the γ ray of 89.4 keV. The coupling is eQVzz, for the excited level's tabulated quadrupole moment Q of +231 mb (Stone, IAEA, INDC(NDS)-0833, 2021).", "The hyperfine field rests on the calculated magnetic order, leaves out its orbital and dipolar parts, which can be as large, and isn't given as a value. In our tests on two oxides, with parallel spins, it was 0.9 and 2.9 times the measured one.", "The isomer shift is against Ru metal, from the density at the nucleus by a straight line that is fitted to the measured shifts of 11 sites. Four of those are complex ions, which we calculated in salts of our own choice. We haven't compared this nucleus's calculated couplings with measured ones.", "The gradients are those of the magnetic state, whose order, uneven filling of the orbitals or slight distortion can give a site a gradient or an asymmetry that the structure's symmetry forbids.", "The gradient at Ru depends on how its open d shell is filled, which spin–orbit coupling, left out here, can change. In our tests on four salts of Fe with nearly degenerate d orbitals, the splittings were mostly 1.6 to 3 times too large.", "The remaining notes are on the crystal's structure and ground state.", "Without a U, r²SCAN can turn an insulating oxide or halide with moments into a metal.", "r²SCAN can give a metal moments that are too large, or that the real one lacks, and can choose the wrong order."], "caution": "The crystal's structure or ground state is in some doubt; see the notes after the results.", "structure": {"cell": {"a": 5.055, "b": 4.494, "c": 5.57}, "sites": [["Mg", "2a", 0, 0, 0], ["Ru", "2b", 0.5, 0, 0.3114], ["O", "4c", 0.1896, 0.2097, 0.2848], ["O", "4c", 0.3478, 0.744, 0.5444]], "relaxed_in": "r²SCAN", "starting_structure": "a calculated one from the Alexandria database"}, "values": {"sites": {"Ru": {"isomer_shift_mm_per_s": 0.25, "quadrupole_coupling_mm_per_s": -0.97, "Vzz_1e21_V_per_m2": -12.6, "asymmetry": 0.61, "Vzz_axis": "towards a neighbouring O", "contact_hyperfine_field_T": null}}}, "ground_state": {"method": "r²SCAN", "program": "dft", "energy_above_hull_meV_per_atom": 76, "magnetic_order": "antiferromagnetic"}, "notes_on_the_results": {"notes": ["At Ru the calculation gives a contact hyperfine field of size 31.3 T.", "By Löwdin's projections, Ru's d orbitals hold 5.91 electrons, and dxy + dx²−y² − (dxz + dyz)/2 − dz² is +0.10, with z along the axis of Vzz. These counts move charge from anions to cations, so they compare only between sites with like neighbours, and to about 0.03 electron. A positive imbalance makes Vzz more positive, but uneven p orbitals, which aren't counted, often outweigh it.", "The remaining notes are on the crystal's structure and ground state.", "The ground state leaves out spin–orbit coupling, which is strong on Ru, and can change or remove the moments, and with them the order and any gap."]}, "run_times": {"this_property": ["r²SCAN single point with electric field gradients, 2 runs (12 atoms, spin-polarised): 71 s (672 k-points) and 2.2 min (1,440 k-points) on 16 vCPUs.", "r²SCAN single point (12 atoms, 672 k-points, spin-polarised): 82 s on 16 vCPUs (AMD EPYC).", "Together these used 77 vCPU-minutes."]}}